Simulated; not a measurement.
{"formula": "RbAuI3", "space_group": "C2/m", "property": "an insulator's quasiparticle gap, with spin–orbit coupling", "method": {"name": "G₀W₀ with spin–orbit coupling, starting from the crystal as relaxed in r²SCAN+rVV10", "program": "dft", "run_in": "G₀W₀ with spin–orbit coupling", "as_run": ["G₀W₀ from r²SCAN, by the DFT code, on the structure that r²SCAN+rVV10 relaxed in the DFT code, with the screening's full dependence on frequency and without phonons. Each band edge is then moved as spin–orbit coupling moves it in r²SCAN."], "by_quantity": ["band gap, least direct gap: G₀W₀ from r²SCAN, plus r²SCAN's shift by spin–orbit coupling"], "in_general": "One step of many-body perturbation theory corrects the band edges, usually r²SCAN's. With elements beyond Ni, each then moves as spin–orbit coupling moves it in r²SCAN. Excitons and phonons are left out. On 23 heavy-atom crystals it missed measured gaps by 0.2 eV on average and 0.9 at worst, mostly too wide. Beyond those, CsF's was 0.8 too narrow. Copper's filled d levels make gaps about 1 eV too narrow, probably partly because our basis is incomplete. The DFT code calculates the quasiparticle levels, and r²SCAN's with and without the coupling. Our own scripts extrapolate the first in plane waves and k-points, interpolate them onto the crystal's denser bands, and add the coupling's effect.", "caveats": ["No parameter was fitted to measurement, but r²SCAN is G₀W₀'s usual start here because it came nearest to measured gaps in tests, which may have included this crystal."]}, "notes": ["G₀W₀ from r²SCAN, by the DFT code, on the structure that r²SCAN+rVV10 relaxed in the DFT code, with the screening's full dependence on frequency and without phonons. Each band edge is then moved as spin–orbit coupling moves it in r²SCAN."], "caution": "Some of these results are doubtful; see the notes after them.", "structure": {"cell": {"a": 13.411, "b": 7.923, "c": 8.559, "beta": 119.11}, "sites": [["Rb", "4i", 0.2265, 0, 0.7223], ["Au", "2a", 0, 0, 0], ["Au", "2d", 0, 0.5, 0.5], ["I", "4i", 0.2221, 0, 0.1485], ["I", "8j", 0.0355, 0.2625, 0.3094]], "relaxed_in": "r²SCAN+rVV10", "starting_structure": "a measured one from the Crystallography Open Database"}, "values": {"band_gap_by_G₀W₀_plus_r²SCAN's_shift_by_spin–orbit_coupling_in_eV": 0.96, "least_direct_gap_by_G₀W₀_plus_r²SCAN's_shift_by_spin–orbit_coupling_in_eV": 1.06, "excess_of_the_least_direct_gap_over_the_band_gap_by_G₀W₀_plus_r²SCAN's_shift_by_spin–orbit_coupling_in_eV": 0.1}, "notes_on_the_results": {"notes": ["Band gap in G₀W₀, with spin–orbit coupling: 0.96 eV, indirect, from a point near k = (0.57, 0, −0.46) to the zone-boundary point k = (0.5, 0.5, 0). The least direct gap is 1.06 eV, at a point near k = (0, 0.5, 0). Here k is in the reciprocal axes of the conventional cell. Without the coupling the band gap is 1.03 eV. The steps and the error that follow are of that gap.", "In r²SCAN without rVV10, G₀W₀'s two edge states lie 0.57 eV apart. With bare exact exchange in place of r²SCAN's exchange and correlation they would lie 4.5 eV apart, so screening takes back 3.5 eV. The quasiparticles' weights Z are 0.70 at the top and 0.71 at the bottom.", "Convergence: 32 k-points, with the screening and the empty bands cut off at 100 eV, give an unconverged 1.07 eV. Extrapolating the mesh, from 16 and 32 points, changes that by +0.02 eV. Extrapolating the basis, by runs with harder PAW files and cutoffs of up to 260 eV on a coarser mesh, and by a remainder that is fitted to higher cutoffs in small cells, changes it by −0.06 eV. An edge lies between the mesh's points, where the correction is interpolated. The numerical error is about ±0.15 eV, mostly from carrying the basis's effect from the coarser mesh to the edge states."], "on_the_method": {"caveats": ["An edge lies between the mesh's points, where the correction is interpolated. The numerical error is about ±0.15 eV, mostly from carrying the basis's effect from the coarser mesh to the edge states."], "uncertainty_of_the_calculation": {"band gap": "0.15 eV"}}}, "run_times": {"this_calculation": ["G₀W₀@r²SCAN quasiparticle energies with their ground state, 4 runs (10 atoms): from 15 s (1 k-point, 981 bands, 100 eV screening cutoff) to 64 s (2×2×2 k-mesh, 981 bands, 100 eV screening cutoff) on 4 vCPUs (Intel Xeon), summing to 2.7 min.", "G₀W₀@r²SCAN quasiparticle energies with their ground state, 2 runs (10 atoms): 40 s (16 k-points, 981 bands, 100 eV screening cutoff) and 66 s (1 k-point, 3,861 bands, 260 eV screening cutoff) on 16 vCPUs (AMD EPYC).", "G₀W₀@r²SCAN quasiparticle energies with their ground state (10 atoms, 32 k-points, 981 bands, 100 eV screening cutoff): 41 s on 60 vCPUs (AMD EPYC).", "r²SCAN+rVV10 single point with band energies, 3 runs (10 atoms, 60 k-points, bands at 4 k-points): 18 to 19 s each on 4 vCPUs (Intel Xeon), summing to 55 s.", "r²SCAN single point, 2 runs (10 atoms): 11 s (24 k-points) and 30 s (100 k-points) on 4 vCPUs (AMD EPYC).", "r²SCAN single point with band energies, 2 runs (10 atoms, 60 k-points): 12 s (bands at 59 k-points) and 18 s (bands at 118 k-points) on 16 vCPUs (AMD EPYC).", "r²SCAN single point with band energies, 5 runs (10 atoms): from 11 s (48 k-points, bands at 9 k-points) to 30 s (60 k-points, bands at 30 k-points) on 4 vCPUs, summing to 1.7 min.", "r²SCAN+SOC single point with band energies, 2 runs (10 atoms, 48 k-points): 41 s (bands at 9 k-points) and 49 s (with a search for the band edges over many further k-points) on 16 vCPUs (Intel Xeon).", "Together these used 2.1 vCPU-hours."]}}